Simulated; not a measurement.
{"formula": "C10H17N7O2", "space_group": "P-1", "property": "effective masses", "method": {"name": "r²SCAN+rVV10 without spin–orbit coupling or phonons, as the bare bands' conductivity masses, averaged over each edge's carriers at 300 K", "program": "The DFT code and BoltzTraP2 26.3.1"}, "notes": ["A carrier's mass is the harmonic mean over directions.", "The distance to the next band is the least at one k-point, among the states within 0.1 eV of the edge.", "A density-of-states mass gives the effective density of states at 300 K, and can lie under the conductivity mass where a band isn't parabolic.", "Values are capped at 50 mₑ. A heavier mass is only rough, and the interpolation's noise can make it far too light.", "Coordinates of k are in the reciprocal axes of the conventional cell.", "The remaining notes are on the crystal's structure and ground state.", "In a crystal of molecules, the gap in r²SCAN+rVV10 was typically 35 to 45% narrower than by G₀W₀ in our tests."], "caution": "Some of these results are doubtful; see the notes after them.", "values": {"electron_mass_mₑ": 34, "electron_masses_by_direction_mₑ": {"at 13° from [1−11]": 15, "at 16° from [11−1]": "over 50", "at 16° from [011]": "over 50"}, "electron_density_of_states_mass_mₑ": 18, "effective_density_of_conduction_states_at_300_K_per_cm3": 1.9e+21, "conduction_bottom_at": "Γ", "distance_to_the_next_conduction_band_eV": 0.0, "hole_mass_mₑ": 3.6, "hole_masses_by_direction_mₑ": {"at 5° from c": 1.5, "at 5° from b": 10, "normal to the bc plane": 16}, "hole_density_of_states_mass_mₑ": 6.5, "effective_density_of_valence_states_at_300_K_per_cm3": 4.1e+20, "valence_top_at": "near k = (0.28, −0.01, 0.45)", "distance_to_the_next_valence_band_eV": 0.01}, "structure": {"cell": {"a": 7.377, "b": 9.11, "c": 9.882, "alpha": 80.17, "beta": 72.57, "gamma": 84.14}, "sites": [["C", "2i", 0.0095, 0.183, 0.342], ["C", "2i", 0.1111, 0.8559, 0.1498], ["C", "2i", 0.0922, 0.4421, 0.2343], ["C", "2i", 0.1504, 0.3333, 0.4598], ["C", "2i", 0.1897, 0.2421, 0.6828], ["C", "2i", 0.3254, 0.2598, 0.859], ["C", "2i", 0.355, 0.2887, 0.7067], ["C", "2i", 0.3693, 0.6602, 0.869], ["C", "2i", 0.4389, 0.1901, 0.0504], ["C", "2i", 0.4659, 0.9088, 0.7364], ["H", "2i", -0.031, 0.8288, 0.7698], ["H", "2i", -0.0555, 0.482, 0.2427], ["H", "2i", 0.1261, 0.8961, 0.2431], ["H", "2i", 0.1717, 0.5316, 0.2452], ["H", "2i", 0.0729, 0.0862, 0.3959], ["H", "2i", 0.1434, 0.8082, 0.6034], ["H", "2i", 0.1321, 0.9446, 0.0581], ["H", "2i", 0.2163, 0.7638, 0.1261], ["H", "2i", 0.2062, 0.4412, 0.4545], ["H", "2i", 0.1558, 0.4071, 0.1291], ["H", "2i", 0.2168, 0.6904, 0.8905], ["H", "2i", 0.4185, 0.6116, 0.7699], ["H", "2i", 0.362, 0.0877, 0.0768], ["H", "2i", 0.3189, 0.9521, 0.7475], ["H", "2i", 0.5207, 0.865, 0.6348], ["H", "2i", 0.4491, 0, 0.2636], ["H", "2i", 0.3938, 0.5794, 0.9569], ["O", "2i", 0.3338, 0.6584, 0.3605], ["O", "2i", 0.4701, 0.6613, 0.5266], ["N", "2i", 0.0794, 0.1927, 0.8153], ["N", "2i", 0.0979, 0.3168, 0.3458], ["N", "2i", 0.1306, 0.2277, 0.5694], ["N", "2i", 0.1548, 0.2054, 0.9233], ["N", "2i", 0.4455, 0.2834, 0.9337], ["N", "2i", 0.4728, 0.7919, 0.8545], ["N", "2i", 0.476, 0.6744, 0.3978]], "relaxed_in": "r²SCAN+rVV10", "starting_structure": "a measured one from the Crystallography Open Database"}, "ground_state": {"method": "r²SCAN+rVV10", "program": "dft", "energy_above_hull_meV_per_atom": 291, "magnetic_order": "none"}, "notes_on_the_results": {"notes": ["Electrons, whose edge lies at Γ: 15.3 mₑ at 13° from [1−11], 54 at 16° from [11−1] and 170 at 16° from [011], with a harmonic mean of 33.5. Their density-of-states mass, with all bands and valleys, is 17.9 mₑ. At the edge's own wavevector, the next band lies 0.04 eV higher. Among the states within 0.1 eV of the edge, that vertical distance falls to zero.", "A check of the slopes at some points suggests that the interpolation makes the electrons about 9% too heavy.", "The remaining notes are on the crystal's structure and ground state.", "Its volume ends 9% smaller than in the measured structure from which it began. The calculation leaves out thermal and zero-point expansion."], "on_the_method": {"known_error": "We have no test on crystals of molecules or on bands as narrow as its electrons' and holes', whose masses depend strongly on the functional, and whose real carriers often hop as small polarons."}}, "run_times": {"this_property": ["r²SCAN+rVV10 single point with band energies, 6 runs (72 atoms, 18 k-points): from 19 s (bands at 2 k-points) to 2.0 min (bands at 320 k-points) on 16 vCPUs, summing to 4.7 min.", "BoltzTraP2, band interpolation and Boltzmann transport (72 atoms, 4 bands, 565 irreducible k-points): 4 s on 4 vCPUs (AMD EPYC).", "Together these used 75 vCPU-minutes."]}}